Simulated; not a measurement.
{"formula": "K4BaU3O12", "space_group": "Im-3m", "property": "Bader charges", "method": {"name": "r²SCAN, with Bader's analysis of the density", "program": "our DFT code", "known_error": "In our tests on over 100 crystals, our DFT code's and VASP's mean charges of an element differed by 0.01 e in the median, and by about 0.3 e at most, in perchlorates, where our DFT code's match a calculation with all the electrons."}, "notes": ["Sites are numbered by element in the order of the structure's list, and are given only where an element's atoms differ by 0.05 e or more.", "A Bader charge is not an oxidation state: in a salt it's usually smaller, and in an alloy it also counts how the atoms share the space.", "Our own script averages the atoms' charges, and gives any maximum of the density on a bond between two like atoms of a non-metal or metalloid to those atoms.", "The values leave out spin–orbit coupling.", "The remaining notes are on the crystal's structure and ground state.", "A real form can lie above another if it is made at high pressure or temperature. DFT can also misrank two forms, as r²SCAN puts rutile above anatase, and hcp Co above bcc.", "Where empty 5f levels set the gap, that in r²SCAN can be far narrower than a hybrid functional's, and we haven't tested it against measurement.", "With spin–orbit coupling a gap in r²SCAN is usually too narrow, so it needn't be nearer the real one than the gap without."], "caution": "The crystal's structure or ground state is in some doubt; see the notes after the results.", "values": {"mean_charges_e": {"K": 0.87, "Ba": 1.62, "U": 2.99, "O": -1.17}, "charges_of_unlike_sites_e": {"O1": -1.21, "O2": -1.13}, "mean_basin_volumes_Å3": {"K": 19.9, "Ba": 22.5, "U": 14.5, "O": 16.5}}, "structure": {"cell": {"a": 8.825}, "sites": [["K", "8c", 0.25, 0.25, 0.25], ["Ba", "2a", 0, 0, 0], ["U", "6b", 0, 0.5, 0.5], ["O", "12d", 0.25, 0, 0.5], ["O", "12e", 0.2841, 0, 0]], "relaxed_in": "r²SCAN", "starting_structure": "a calculated one from the Materials Project"}, "ground_state": {"method": "r²SCAN", "program": "our DFT code", "energy_above_hull_meV_per_atom": 35, "magnetic_order": "none"}, "notes_on_the_results": {"notes": ["The remaining notes are on the crystal's structure and ground state.", "Another structure of this formula, one from the Materials Project in space group R-3m, lies 27 meV per atom below the crystal."]}, "run_times": {"this_property": ["Our DFT code, r²SCAN single point with Bader charges (20 atoms, 5×5×5 k-mesh): 29 s on 4 vCPUs (AMD EPYC)."]}}